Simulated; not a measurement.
{"formula": "La4Bi2N", "space_group": "P2_1/m", "property": "electric field gradients and quadrupole couplings", "method": {"name": "r²SCAN+rVV10", "program": "dft", "known_error": "In our tests on 74 crystals, none a known magnet or with a U, 83 quadrupole couplings lay typically 10% from the measured ones, but small ones can be far off, and in four salts with nearly degenerate d orbitals Fe's Mössbauer splittings were mostly 1.6 to 3 times too large."}, "notes": ["The gradients are for atoms at rest. Vzz is the tensor's principal value of largest size. A coupling is the size of eQVzz/h, for the isotope's tabulated quadrupole moment Q (Stone, IAEA, INDC(NDS)-0833, 2021, and for Bi arXiv:2503.19488). A site's number counts its element's sites in the structure's order. The gradients are calculated with harder PAW data than usual, which can change the gradients at elements other than Bi by about a tenth.", "Spin–orbit coupling is left out, which can move the gradients at and beside Bi. In our tests it moved some heavy elements' by next to nothing, and Bi's in Bi₂Se₃ by over half.", "At La1, La2, La3 and N, a coarser mesh of k-points may change the gradient by up to a quarter, or by 0.04 × 10²¹ V/m² where it is small.", "The gradients are those of the magnetic state, whose order, uneven filling of the orbitals or slight distortion can give a site a gradient or an asymmetry that the structure's symmetry forbids. Where it makes a site's atoms differ, the largest is given. An NQR line leaves out the hyperfine field of that order, which would split it.", "The remaining notes are on the crystal's structure and ground state.", "r²SCAN+rVV10 can give a metal moments that are too large, or that the real one lacks, and can choose the wrong order."], "structure": {"cell": {"a": 7.075, "b": 6.864, "c": 9.576, "beta": 108.48}, "sites": [["La", "2e", 0.0822, 0.25, 0.3471], ["La", "2e", 0.1631, 0.25, 0.9561], ["La", "4f", 0.4858, 0.0123, 0.7152], ["Bi", "2e", 0.7144, 0.25, 0.0402], ["Bi", "2e", 0.8213, 0.25, 0.5872], ["N", "2e", 0.302, 0.25, 0.2095]], "relaxed_in": "r²SCAN+rVV10", "starting_structure": "a calculated one from the Alexandria database"}, "values": {"sites": {"La1": {"Vzz_1e21_V_per_m2": -18.5, "asymmetry": 0.2, "isotope": "139La", "quadrupole_coupling_size_MHz": 91.9, "highest_NQR_line_MHz": 19.6}, "La2": {"Vzz_1e21_V_per_m2": -16.8, "asymmetry": 0.1, "isotope": "139La", "quadrupole_coupling_size_MHz": 83.5, "highest_NQR_line_MHz": 17.9}, "La3": {"Vzz_1e21_V_per_m2": 8.22, "asymmetry": 0.6, "isotope": "139La", "quadrupole_coupling_size_MHz": 40.9, "highest_NQR_line_MHz": 8.44}, "Bi1": {"Vzz_1e21_V_per_m2": -10.0, "asymmetry": 0.02, "Vzz_axis": "at 23° to its shortest bond (to La)", "isotope": "209Bi", "quadrupole_coupling_size_MHz": 102, "highest_NQR_line_MHz": 17.0}, "Bi2": {"Vzz_1e21_V_per_m2": 20.2, "asymmetry": 0.62, "Vzz_axis": "at 76° to its shortest bond (to La)", "isotope": "209Bi", "quadrupole_coupling_size_MHz": 206, "highest_NQR_line_MHz": 33.2}, "N": {"Vzz_1e21_V_per_m2": -0.85, "asymmetry": 0.33, "isotope": "14N", "quadrupole_coupling_size_MHz": 0.419, "highest_NQR_line_MHz": 0.349}}}, "ground_state": {"method": "r²SCAN+rVV10", "program": "dft", "energy_above_hull_meV_per_atom": 73, "magnetic_order": "ferromagnetic", "kind_of_order_is_decided_in_this_method": false}, "notes_on_the_results": {"notes": ["By Löwdin's projections, Bi1's p orbital along the axis of Vzz holds 1.27 electrons, and the two across it 1.27 each on average; Bi2's p orbital along the axis of Vzz holds 1.26 electrons, and the two across it 1.30 each on average. These counts move charge from anions to cations, so they compare only between sites with like neighbours, and to about 0.03 electron. In our tests an imbalance of under 0.2 electron followed the gradient poorly."]}, "run_times": {"this_property": ["r²SCAN+rVV10 single point with electric field gradients, 2 runs (14 atoms, spin-polarised, 800 eV cutoff): 4.0 min (200 k-points) and 7.8 min (420 k-points) on 16 vCPUs (AMD EPYC).", "r²SCAN+rVV10 single point (14 atoms, 200 k-points, spin-polarised): 1.8 min on 16 vCPUs (AMD EPYC).", "Together these used 3.6 vCPU-hours."]}}